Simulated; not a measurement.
{"formula": "Zr5Ge4", "space_group": "P6_3/mcm", "property": "electric field gradients and quadrupole couplings", "method": {"name": "r²SCAN", "program": "dft", "known_error": "In our tests on 74 crystals, 83 quadrupole couplings of various elements lay typically 10% from the measured ones, and within 25% four times in five, though small ones can be far off."}, "notes": ["The gradients are for atoms at rest. Vzz is the tensor's principal value of largest size. A coupling is the size of eQVzz/h, for the isotope's tabulated quadrupole moment Q (Stone, IAEA, INDC(NDS)-0833, 2021). A site's number counts its element's sites in the structure's order."], "caution": "Some of these results are doubtful; see the notes after them.", "structure": {"cell": {"a": 8.328, "c": 5.718}, "sites": [["Zr", "4d", "1/3", "2/3", 0], ["Zr", "6g", 0.2717, 0, 0.25], ["Ge", "2b", 0, 0, 0], ["Ge", "6g", 0.6089, 0, 0.25]], "relaxed_in": "r²SCAN", "starting_structure": "a calculated one from the Open Quantum Materials Database"}, "values": {"sites": {"Zr1": {"Vzz_1e21_V_per_m2": 2.67, "asymmetry": 0.0, "isotope": "91Zr", "quadrupole_coupling_size_MHz": 11.4, "highest_NQR_line_MHz": 3.41}, "Zr2": {"Vzz_1e21_V_per_m2": 2.46, "asymmetry": 0.78, "isotope": "91Zr", "quadrupole_coupling_size_MHz": 10.5, "highest_NQR_line_MHz": 2.87}, "Ge1": {"Vzz_1e21_V_per_m2": 11.9, "asymmetry": 0.0, "Vzz_axis": "along c (towards a neighbouring Ge)", "isotope": "73Ge", "quadrupole_coupling_size_MHz": 56.5, "highest_NQR_line_MHz": 9.41}, "Ge2": {"Vzz_1e21_V_per_m2": 5.22, "asymmetry": 0.99, "isotope": "73Ge", "quadrupole_coupling_size_MHz": 24.8, "highest_NQR_line_MHz": 3.78}}}, "ground_state": {"method": "r²SCAN", "program": "dft", "energy_above_hull_meV_per_atom": 36, "magnetic_order": "none"}, "notes_on_the_results": {"notes": ["By Löwdin's projections, Ge1's p orbital along the axis of Vzz holds 0.87 electrons, and the two across it 1.06 each on average; Ge2's p orbital along the axis of Vzz holds 1.00 electrons, and the two across it 1.07 each on average. These counts move charge from anions to cations, so they compare only between sites with like neighbours, and to about 0.03 electron. In our tests an imbalance of under 0.2 electron followed the gradient poorly.", "At Zr1 and Zr2, a coarser mesh of k-points may change the gradient by up to a quarter, or by 0.04 × 10²¹ V/m² where it is small.", "Where the asymmetry is near 1, Vzz's sign and axis say little.", "The remaining notes are on the crystal's structure and ground state.", "The crystal lies 36 meV per atom above another structure of this formula, one from the Materials Project in space group P4_12_12."]}, "run_times": {"this_property": ["r²SCAN single point with electric field gradients (18 atoms, 704 k-points): 17 s on 16 vCPUs (Intel Xeon).", "r²SCAN single point with electric field gradients (18 atoms, 324 k-points): 39 s on 4 vCPUs (Intel Xeon).", "r²SCAN single point (18 atoms, 324 k-points): 67 s on 4 vCPUs (Intel Xeon).", "Together these used 12 vCPU-minutes."]}}